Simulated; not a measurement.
{"case": "P in place of Si at the interface of SiO₂ on Si(001), rough model", "method": "The results below are calculated by density functional theory, and not measured. Each follows the name of its functional. The learned potential PET-MAD relaxed 281 starting structures. From its lowest and displacements of the best, r²SCAN in our DFT code (PAW, 500 eV, Gaussian smearing of 0.1 eV) relaxed 30 to 0.02 eV/Å on a shifted 3×3 k-mesh, and gave the listed sites' values on 6×6. The slab has a dipole correction. Its two ends are held, at the distance that PET-MAD's relaxation or else the clean cell gave, unless r²SCAN's stress across it was over 0.3 GPa and so reset that. HSE06, also in our DFT code, ran on the whole cell at r²SCAN's structures. Its value is its difference from r²SCAN on 3×3, added to r²SCAN's. Taking that on 2×2 instead moves the energies and shifts that are given by up to 0.07 eV. For the lower density, only each region's lowest site, and any undistorted rival of a distorted one, were relaxed again by r²SCAN in a wider cell, with spin where they had it and values on 3×3. The meshes leave a change of under about 0.03 eV between the densities unresolved. A site has spin only where a moment is given, but HSE06 also allows it on the others that have no wide gap. Nothing has spin–orbit coupling.", "check_against_measurements": "This method failed its check against measurements: at Si/SiO₂, r²SCAN missed six segregation energies from silicon's interior by 0.46 eV (root mean square), binding all five donors and acceptors 0.4 to 0.5 eV too weakly, and HSE06 did no better. Four energies that involve the oxide's interior put the dopant 2.5 to 4.6 eV too high there, and five potential steps missed measured changes in the band offset, mostly at unknown densities of dopant, by 1.06 eV, against 0.64 eV for guessing no change. No measurement tested the offsets themselves, which site is lowest, or any interface but SiO₂ on Si and on SiC.", "numerical_checks": "In 13 cases at insulators, r²SCAN single points in VASP came within 0.06 eV of our DFT code's for one segregation energy each and any shift, and a finer k-mesh moved those by up to 0.03 eV. A longer search found one lower site for that energy, of N by 0.18 eV, and a form of Se in Si that only a dense sheet can take.", "limits": "This is one ordered interface at 0 K, with one dopant atom in each cell. It has no steps, dislocations, vacancies, clusters or second phases, which can dominate a real sample, and nothing tests whether so much of the dopant would dissolve.", "interface": "Calculated figures here are r²SCAN's, unless another method is named. The slab has 30 Å of Si(001), at r²SCAN's lattice constant (a = 5.444 Å), under 14 Å of SiO₂. The oxide is one small network of SiO₄ tetrahedra, of about 2.2 g/cm³ on average, which stands in for the glass but repeats with the cell. The middle of its widest cage is about 3.2 Å from the nearest atom. No bond dangles, and hydrogen closes both outer faces. The cell has five Si atoms that bond both to O and to the semiconductor, with which they are counted. They lie over 3.6 Å of height, and of them one has one O neighbour, one has two O neighbours and three have three O neighbours. Three O atoms each bridge two of them. It is from 256 networks that were annealed by switching bonds under a model of springs. Of the denser ones with this bonding, the learned potential PET-MAD picked and annealed four of low energy, and r²SCAN's energies chose among those. It is metastable, as PET-MAD puts a network with another bonding at least 1 eV a cell lower. A real interface has many local structures, and this is only one. It was relaxed in r²SCAN with its top free, and its outer atoms at both ends are held from then on. Two dozen coolings of 3 ps with PET-MAD, which began at 700 to 1900 K, all returned to it.", "definitions": "The segregation energy is that of the cell with P on the lowest site found at the interface, less that with it on the lowest found in one side's interior, both in place of Si. It is negative where the dopant prefers the interface, which reaches from about 4.1 Å under the boundary to 3.4 Å over it. The boundary is the height at which Si, below, meets SiO₂. The energies in sites count from that lowest site at the interface. Every cell is neutral and has one dopant, so in an interior too the dopants form a sheet. Its carriers can pass to the other side, 1 to 2 nm away, so that reference isn't a bulk crystal's at a set Fermi level. The shift, or potential step, is the rise that the dopant gives to the bands of SiO₂ against those of Si, from the electrostatic potential at each side's deep atoms. P was also tried in place of O or as an interstitial, with DFT only where the potential put that near the lowest. Sites that replace different atoms are compared at the chemical potentials that the crystals Si and SiO₂ set, which is the oxygen-poor limit, with silica or germania in the quartz form.", "warnings": ["Some of these results are doubtful; see the notes after them."], "dopant_density_in_1e14_per_cm2": 1.69, "segregation_energy_eV": {"from the interior of Si": {"r2SCAN": -0.09, "HSE06": -0.1}, "from the interior of SiO₂": {"r2SCAN": null, "HSE06": null}}, "potential_step_eV": {"r2SCAN": -0.66, "HSE06": -0.63}, "lowest_site_at_the_interface": {"relaxed_in": "r2SCAN", "place": "the second atomic layer of Si", "sort": "in place of Si", "height_over_the_boundary_A": -2.7, "neighbours": "4 Si at 2.33 to 2.40 Å", "replaces_atom": 6}, "partition_energy_eV": {"inside SiO₂ less inside Si": {"r2SCAN": null, "HSE06": null}}, "at_a_lower_density_in_r2SCAN": {"dopant_density_in_1e14_per_cm2": 0.84, "segregation_energy_eV": {"from the interior of Si": -0.1, "from the interior of SiO₂": null}, "potential_step_eV": -0.41, "neighbours_at_the_interface": "4 Si at 2.31 to 2.44 Å"}, "over_all_sorts_of_site_in_r2SCAN": {"lowest_sort": {"at the interface": "in place of O", "inside Si": "in place of Si"}, "segregation_energy_eV": {"from the interior of Si": -0.4}, "potential_step_eV": 0.13}, "sites": [{"relaxed_in": "r2SCAN", "place": "the interior of Si", "sort": "in place of Si", "height_over_the_boundary_A": -13.3, "neighbours": "4 Si at 2.36 Å", "replaces_atom": 37, "counts_as_the_interface": false, "energy_eV": {"r2SCAN": 0.09, "HSE06": 0.1}}, {"relaxed_in": "r2SCAN", "place": "the sixth atomic layer of Si", "sort": "in place of Si", "height_over_the_boundary_A": -7.9, "neighbours": "4 Si at 2.33 to 2.37 Å", "replaces_atom": 23, "counts_as_the_interface": false, "energy_eV": {"r2SCAN": 0.08}, "raises_the_upper_ends_levels_against_the_lowers_by_eV": {"r2SCAN": -0.27}}, {"relaxed_in": "r2SCAN", "place": "the third atomic layer of Si", "sort": "in place of Si", "height_over_the_boundary_A": -3.9, "neighbours": "4 Si at 2.32 to 2.37 Å", "replaces_atom": 9, "counts_as_the_interface": true, "energy_eV": {"r2SCAN": 0.05}, "potential_step_eV": {"r2SCAN": -0.42}}, {"relaxed_in": "r2SCAN", "place": "the third atomic layer of Si", "sort": "in place of Si", "height_over_the_boundary_A": -3.8, "neighbours": "4 Si at 2.33 to 2.40 Å", "replaces_atom": 12, "counts_as_the_interface": true, "energy_eV": {"r2SCAN": 0.04, "HSE06": 0.04}, "potential_step_eV": {"r2SCAN": -0.36, "HSE06": -0.35}}, {"relaxed_in": "r2SCAN", "place": "the first atomic layer of Si", "sort": "in place of Si", "height_over_the_boundary_A": -2.7, "neighbours": "1 O at 1.64 Å and 3 Si at 2.35 to 2.39 Å", "replaces_atom": 8, "counts_as_the_interface": true, "energy_eV": {"r2SCAN": 1.14}, "potential_step_eV": {"r2SCAN": -0.39}}, {"relaxed_in": "r2SCAN", "place": "the second atomic layer of Si", "sort": "in place of Si", "height_over_the_boundary_A": -2.7, "neighbours": "4 Si at 2.33 to 2.40 Å", "replaces_atom": 6, "counts_as_the_interface": true, "energy_eV": {"r2SCAN": 0.0, "HSE06": 0.0}, "potential_step_eV": {"r2SCAN": -0.66, "HSE06": -0.63}}, {"relaxed_in": "r2SCAN", "place": "the second atomic layer of Si", "sort": "in place of Si", "height_over_the_boundary_A": -2.5, "neighbours": "4 Si at 2.29 to 2.38 Å", "replaces_atom": 5, "counts_as_the_interface": true, "energy_eV": {"r2SCAN": 0.08}, "potential_step_eV": {"r2SCAN": -0.64}}, {"relaxed_in": "r2SCAN", "place": "the interface", "sort": "in place of O", "height_over_the_boundary_A": -1.3, "neighbours": "3 Si at 2.21 to 2.29 Å", "replaces_atom": 125, "moved_off_that_site_A": 1.2, "largest_move_of_another_atom_A": 1.0, "moment_muB": {"r2SCAN": 1.0}, "counts_as_the_interface": true, "energy_eV": {"r2SCAN": -0.32, "HSE06": -0.25}, "potential_step_eV": {"r2SCAN": 0.13, "HSE06": 0.14}}, {"relaxed_in": "r2SCAN", "place": "the interior of SiO₂", "sort": "in place of O", "height_over_the_boundary_A": 7.5, "neighbours": "2 Si at 2.20 to 2.21 Å", "replaces_atom": 155, "moved_off_that_site_A": 1.0, "moment_muB": {"r2SCAN": 1.0}, "counts_as_the_interface": false, "energy_eV": {"r2SCAN": 1.45}}, {"relaxed_in": "r2SCAN", "place": "the interior of SiO₂", "sort": "in place of Si", "height_over_the_boundary_A": 7.8, "neighbours": "4 O at 1.61 to 1.63 Å", "replaces_atom": 100, "moment_muB": {"r2SCAN": 1.0}, "counts_as_the_interface": false, "energy_eV": {"r2SCAN": 5.09}, "raises_the_upper_ends_levels_against_the_lowers_by_eV": {"r2SCAN": -0.3}}, {"relaxed_in": "r2SCAN", "place": "the interior of SiO₂", "sort": "in place of Si", "height_over_the_boundary_A": 7.8, "neighbours": "4 O at 1.59 to 1.69 Å", "replaces_atom": 100, "moment_muB": {"r2SCAN": 1.0}, "counts_as_the_interface": false, "energy_eV": {"r2SCAN": 5.03, "HSE06": 4.91}, "raises_the_upper_ends_levels_against_the_lowers_by_eV": {"r2SCAN": 0.13}}, {"relaxed_in": "r2SCAN", "place": "the interior of SiO₂", "sort": "in place of O", "height_over_the_boundary_A": 8.2, "neighbours": "2 Si at 2.21 to 2.22 Å", "replaces_atom": 128, "moved_off_that_site_A": 1.1, "moment_muB": {"r2SCAN": 1.0}, "counts_as_the_interface": false, "energy_eV": {"r2SCAN": 1.3}}], "change_in_an_electrons_potential_energy": {"about": "In r²SCAN, with the dopant on that lowest site: the median over the other atoms in slices of 4 Å, against the deep atoms of Si.", "height_over_the_boundary_A": [-29, -26, -21, -17, -14, -11, -6, -2, 2, 6, 10, 13], "eV": [0.01, 0.01, 0.0, -0.02, -0.06, -0.13, -0.28, -0.64, -0.66, -0.66, -0.66, -0.66]}, "why_null": ["For r²SCAN's segregation energy from SiO₂, HSE06's segregation energy from SiO₂, r²SCAN's partition energy, HSE06's partition energy and the lower density's energy from SiO₂: such values for the interior of SiO₂ missed measurements by 2.5 eV or more, so the calculated energies in the oxide are given only in sites."], "structures": {"about": "Cartesian positions in Å, both relaxed in r²SCAN. The doped one has the lowest site at the interface, and began from PET-MAD's relaxed structure. Atoms count from 1.", "cell": [[7.6995, 0.0, 0.0], [0.0, 7.6995, 0.0], [0.0, 0.0, 58.3176]], "boundary_z": 37.05, "held_atoms": [81, 82, 83, 84, 85, 86, 87, 88, 89, 90, 91, 92, 93, 94, 95, 96, 109, 110, 112, 116, 117, 118, 119, 129, 134, 142, 144, 146, 157], "clean": ["Si 6.149 6.860 42.701", "Si 4.092 1.132 38.135", "Si 6.162 5.163 36.612", "Si 3.334 7.325 49.891", "Si 5.597 1.991 34.563", "Si 5.263 5.739 34.473", "Si 1.833 2.012 34.747", "Si 2.822 5.720 34.547", "Si 5.727 3.859 33.147", "Si 5.732 0.011 33.292", "Si 1.974 0.002 33.460", "Si 2.034 3.858 33.271", "Si 3.842 3.799 31.778", "Si 3.814 0.033 31.926", "Si 0.045 7.668 32.045", "Si 0.057 3.883 31.957", "Si 3.849 1.878 30.475", "Si 3.818 5.799 30.550", "Si 0.047 1.904 30.647", "Si 0.009 5.797 30.594", "Si 5.833 1.898 29.226", "Si 5.777 5.790 29.229", "Si 1.901 1.903 29.181", "Si 1.905 5.791 29.191", "Si 5.793 3.845 27.881", "Si 5.802 7.693 27.841", "Si 1.910 7.694 27.813", "Si 1.913 3.849 27.850", "Si 3.860 3.843 26.513", "Si 3.862 7.701 26.491", "Si 7.698 7.688 26.452", "Si 7.695 3.851 26.484", "Si 3.856 1.927 25.133", "Si 3.861 5.767 25.140", "Si 7.697 1.928 25.117", "Si 0.000 5.762 25.106", "Si 5.773 1.926 23.759", "Si 5.772 5.767 23.757", "Si 1.931 1.926 23.768", "Si 1.938 5.767 23.767", "Si 5.773 3.846 22.394", "Si 5.774 7.697 22.403", "Si 1.931 7.697 22.409", "Si 1.933 3.846 22.400", "Si 3.851 3.846 21.033", "Si 3.851 7.698 21.040", "Si 0.004 7.697 21.047", "Si 0.004 3.848 21.042", "Si 3.851 1.921 19.675", "Si 3.851 5.774 19.677", "Si 0.004 1.921 19.682", "Si 0.003 5.774 19.682", "Si 5.779 1.922 18.319", "Si 5.778 5.774 18.319", "Si 1.925 1.922 18.317", "Si 1.926 5.774 18.317", "Si 5.777 3.848 16.959", "Si 5.777 7.698 16.956", "Si 1.925 7.698 16.955", "Si 1.926 3.848 16.957", "Si 3.852 3.848 15.597", "Si 3.852 7.698 15.596", "Si 0.001 7.698 15.594", "Si 0.001 3.849 15.596", "Si 3.851 1.924 14.235", "Si 3.851 5.773 14.235", "Si 0.001 1.924 14.234", "Si 0.001 5.773 14.234", "Si 5.775 1.924 12.873", "Si 5.775 5.774 12.873", "Si 1.926 1.924 12.874", "Si 1.926 5.774 12.874", "Si 5.775 3.849 11.513", "Si 5.775 7.699 11.513", "Si 1.926 7.699 11.514", "Si 1.926 3.849 11.513", "Si 3.850 3.850 10.153", "Si 3.850 7.699 10.154", "Si 0.001 7.699 10.154", "Si 0.001 3.850 10.154", "Si 3.850 1.925 8.796", "Si 3.850 5.775 8.796", "Si 0.000 1.925 8.796", "Si 0.000 5.775 8.796", "Si 5.775 1.925 7.435", "Si 5.775 5.775 7.435", "Si 1.925 1.925 7.435", "Si 1.925 5.775 7.435", "H 5.775 0.771 6.500", "H 5.775 3.079 6.500", "H 5.775 6.929 6.500", "H 5.775 4.621 6.500", "H 1.925 3.079 6.500", "H 1.925 0.771 6.500", "H 1.925 4.621 6.500", "H 1.925 6.929 6.500", "Si 3.766 2.216 36.058", "Si 3.340 4.302 37.061", "Si 6.926 4.213 41.333", "Si 2.335 1.243 44.750", "Si 1.816 4.407 39.755", "Si 4.218 2.984 40.707", "Si 0.053 5.374 47.595", "Si 1.812 7.519 39.680", "Si 6.989 0.030 38.036", "Si 2.625 6.839 46.898", "Si 3.586 0.515 42.098", "Si 5.014 2.665 45.498", "Si 6.096 1.092 50.605", "Si 7.392 6.054 50.669", "Si 7.270 1.867 43.464", "Si 4.729 4.573 50.382", "Si 6.166 2.924 48.227", "Si 7.448 2.336 35.909", "Si 5.402 5.816 45.627", "H 2.227 0.059 50.742", "H 6.005 2.037 51.720", "H 0.841 5.575 51.435", "H 4.128 3.578 51.271", "O 7.110 0.464 42.672", "O 7.122 6.288 37.299", "O 4.747 7.099 41.891", "O 7.127 3.837 36.520", "O 4.017 6.370 46.234", "O 2.539 5.413 36.153", "O 2.925 7.490 48.341", "O 0.271 4.074 40.093", "O 3.469 2.308 45.194", "O 4.629 0.529 50.229", "O 2.953 0.335 43.561", "O 5.772 6.526 44.234", "O 4.810 4.898 37.526", "O 4.326 2.253 39.278", "O 7.079 7.593 51.063", "O 5.421 4.039 40.789", "O 7.002 5.681 42.003", "O 5.220 4.247 45.345", "O 2.773 3.683 40.831", "O 2.720 0.317 38.433", "O 5.402 0.180 38.307", "O 1.549 5.625 47.022", "O 6.104 5.133 51.039", "O 5.092 3.919 48.937", "O 7.682 6.012 49.077", "O 2.368 0.521 41.026", "O 3.662 5.763 50.172", "O 6.621 6.068 46.665", "O 4.331 1.952 41.946", "O 5.408 2.199 47.000", "O 0.238 0.073 39.360", "O 1.955 0.280 45.980", "O 6.022 1.935 44.482", "O 7.434 3.784 47.684", "O 2.292 3.975 38.267", "O 0.981 1.962 44.255", "O 2.066 5.969 39.906", "O 6.701 1.834 49.291", "O 7.509 1.254 37.124", "O 7.266 3.097 42.432"], "doped": ["Si 6.132 6.861 42.695", "Si 4.090 1.112 38.149", "Si 6.175 5.239 36.519", "Si 3.334 7.325 49.891", "Si 5.593 1.977 34.622", "P 5.221 5.723 34.441", "Si 1.840 2.013 34.772", "Si 2.824 5.723 34.527", "Si 5.713 3.821 33.191", "Si 5.724 0.026 33.331", "Si 2.010 0.005 33.502", "Si 2.055 3.853 33.312", "Si 3.845 3.810 31.808", "Si 3.822 0.023 31.956", "Si 0.058 7.646 32.114", "Si 0.062 3.896 32.022", "Si 3.882 1.879 30.527", "Si 3.833 5.802 30.585", "Si 0.048 1.900 30.727", "Si 0.024 5.794 30.642", "Si 5.857 1.897 29.277", "Si 5.797 5.788 29.270", "Si 1.915 1.900 29.252", "Si 1.915 5.786 29.237", "Si 5.816 3.840 27.927", "Si 5.823 7.694 27.889", "Si 1.926 7.695 27.870", "Si 1.929 3.841 27.905", "Si 3.876 3.837 26.567", "Si 3.877 7.700 26.546", "Si 7.718 7.688 26.502", "Si 7.716 3.847 26.532", "Si 3.873 1.924 25.183", "Si 3.877 5.764 25.193", "Si 7.716 1.925 25.163", "Si 0.020 5.760 25.157", "Si 5.789 1.923 23.807", "Si 5.789 5.765 23.808", "Si 1.949 1.924 23.814", "Si 1.956 5.765 23.815", "Si 5.789 3.844 22.442", "Si 5.789 7.694 22.450", "Si 1.948 7.694 22.455", "Si 1.949 3.845 22.447", "Si 3.867 3.845 21.079", "Si 3.866 7.695 21.085", "Si 0.019 7.694 21.093", "Si 0.019 3.846 21.088", "Si 3.865 1.919 19.720", "Si 3.864 5.772 19.721", "Si 0.017 1.919 19.727", "Si 0.016 5.772 19.726", "Si 5.791 1.920 18.362", "Si 5.790 5.772 18.362", "Si 1.938 1.920 18.360", "Si 1.938 5.772 18.360", "Si 5.787 3.846 17.000", "Si 5.788 7.696 16.998", "Si 1.936 7.696 16.997", "Si 1.936 3.846 16.999", "Si 3.861 3.847 15.637", "Si 3.861 7.697 15.636", "Si 0.011 7.697 15.634", "Si 0.011 3.847 15.636", "Si 3.858 1.923 14.274", "Si 3.858 5.772 14.274", "Si 0.008 1.923 14.273", "Si 0.008 5.772 14.273", "Si 5.782 1.924 12.911", "Si 5.782 5.773 12.911", "Si 1.932 1.924 12.911", "Si 1.932 5.773 12.911", "Si 5.779 3.849 11.549", "Si 5.779 7.698 11.550", "Si 1.930 7.698 11.550", "Si 1.930 3.849 11.549", "Si 3.854 3.850 10.188", "Si 3.854 7.699 10.188", "Si 0.004 7.699 10.189", "Si 0.004 3.850 10.188", "Si 3.850 1.925 8.829", "Si 3.850 5.775 8.829", "Si 0.000 1.925 8.829", "Si 0.000 5.775 8.829", "Si 5.775 1.925 7.467", "Si 5.775 5.775 7.467", "Si 1.925 1.925 7.467", "Si 1.925 5.775 7.467", "H 5.775 0.771 6.533", "H 5.775 3.079 6.533", "H 5.775 6.929 6.533", "H 5.775 4.621 6.533", "H 1.925 3.079 6.533", "H 1.925 0.771 6.533", "H 1.925 4.621 6.533", "H 1.925 6.929 6.533", "Si 3.754 2.225 36.102", "Si 3.378 4.337 37.064", "Si 6.926 4.214 41.322", "Si 2.325 1.245 44.750", "Si 1.838 4.432 39.802", "Si 4.219 2.972 40.720", "Si 0.048 5.376 47.594", "Si 1.820 7.509 39.703", "Si 6.998 0.100 37.995", "Si 2.620 6.843 46.897", "Si 3.574 0.525 42.100", "Si 5.007 2.667 45.496", "Si 6.096 1.092 50.605", "Si 7.392 6.054 50.669", "Si 7.261 1.868 43.457", "Si 4.729 4.573 50.382", "Si 6.164 2.923 48.226", "Si 7.467 2.393 35.905", "Si 5.395 5.818 45.625", "H 2.227 0.059 50.742", "H 6.005 2.037 51.720", "H 0.841 5.575 51.435", "H 4.128 3.578 51.271", "O 7.093 0.466 42.663", "O 7.101 6.451 37.076", "O 4.726 7.097 41.890", "O 7.165 3.956 36.395", "O 4.009 6.376 46.228", "O 2.611 5.458 36.143", "O 2.924 7.489 48.341", "O 0.283 4.083 40.089", "O 3.463 2.308 45.192", "O 4.629 0.529 50.229", "O 2.937 0.335 43.560", "O 5.766 6.526 44.231", "O 4.866 4.960 37.460", "O 4.293 2.238 39.293", "O 7.079 7.593 51.063", "O 5.427 4.025 40.765", "O 6.982 5.682 41.993", "O 5.210 4.250 45.346", "O 2.774 3.666 40.864", "O 2.748 0.246 38.450", "O 5.420 0.188 38.328", "O 1.542 5.628 47.018", "O 6.104 5.133 51.039", "O 5.091 3.918 48.938", "O 7.682 6.012 49.077", "O 2.357 0.581 41.021", "O 3.662 5.763 50.172", "O 6.613 6.069 46.666", "O 4.347 1.949 41.964", "O 5.405 2.200 46.999", "O 0.253 0.007 39.310", "O 1.946 0.287 45.984", "O 6.016 1.941 44.478", "O 7.431 3.785 47.682", "O 2.347 4.090 38.303", "O 0.970 1.961 44.252", "O 2.073 5.982 40.060", "O 6.701 1.834 49.291", "O 7.495 1.427 37.226", "O 7.264 3.098 42.424"]}, "notes_on_the_results": {"warnings": ["At the interface r²SCAN puts P 0.32 eV lower in place of O, so the main values aren't those of its lowest site.", "In r²SCAN a site in the third atomic layer of Si is only 0.04 eV over the interface's lowest and gives a shift of −0.36 eV, so the shift hangs on which is taken.", "In r²SCAN a site in the third atomic layer of Si is only 0.05 eV over the interface's lowest and gives a shift of −0.42 eV, so the shift hangs on which is taken.", "The doped cell has a partly filled band. So its step includes the band bending in Si by any carriers that balance the dopant's charge, and isn't a change in the band offset."]}, "run_times": ["r²SCAN relaxation in our DFT code, 41 runs (159 to 318 atoms): 99 to 1,443 s each on 16 vCPUs (AMD EPYC).", "search of the dopant's sites with the learned potential PET-MAD (159 atoms): 526 s on 16 vCPUs (Intel Xeon).", "r²SCAN single point in our DFT code, 31 runs (2 to 318 atoms): 4 to 303 s each on 16 vCPUs (AMD EPYC, Intel Xeon).", "r²SCAN single point in our DFT code, 8 runs (159 to 318 atoms): 264 to 341 s each on 32 vCPUs (AMD EPYC).", "HSE06 single point in our DFT code, 8 runs (2 to 159 atoms): 7 to 313 s each on 16 vCPUs (AMD EPYC).", "HSE06 single point in our DFT code, 6 runs (159 atoms): 228 to 502 s each on 32 vCPUs (AMD EPYC).", "run in our DFT code that needed a larger machine (159 atoms): 325 s on 16 vCPUs (AMD EPYC).", "r²SCAN relaxation in our DFT code (318 atoms): 393 s on 32 vCPUs (AMD EPYC).", "r²SCAN band edges of a bulk crystal in our DFT code, 2 runs (2 atoms): 4 to 5 s each on 16 vCPUs (AMD EPYC).", "HSE06 band edges of a bulk crystal in our DFT code (2 atoms): 6 s on 16 vCPUs (AMD EPYC)."]}